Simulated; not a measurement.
{"formula": "La2IrAu", "space_group": "R-3m", "property": "Mössbauer parameters", "of": {"nucleus": "197Au"}, "method": {"name": "r²SCAN", "program": "dft", "known_error": "Those of linear gold(I) were 11 to 38% too small, and those of square-planar gold(III) up to 1.9 mm/s off, most of all where the measured one is near zero."}, "notes": ["Spin–orbit coupling is left out, which can move the gradients at and beside Ir and Au. In our tests it moved some heavy elements' by next to nothing, and Bi's in Bi₂Se₃ by over half.", "The line was fitted to shifts from −1.47 to +2.45 mm/s, so one outside that range may be further off."], "values": {"sites": {"Au": {"isomer_shift_mm_per_s": null, "quadrupole_splitting_mm_per_s": 0.1, "Vzz_1e21_V_per_m2": 0.95, "asymmetry": 0, "Vzz_axis": "along c"}}}, "structure": {"cell": {"a": 4.24, "c": 21.576}, "sites": [["La", "6c", 0, 0, 0.261], ["Ir", "3a", 0, 0, 0], ["Au", "3b", 0, 0, 0.5]], "relaxed_in": "r²SCAN", "starting_structure": "a calculated one from the Alexandria database"}, "ground_state": {"method": "r²SCAN", "program": "dft", "energy_above_hull_meV_per_atom": 39, "magnetic_order": "none"}, "notes_on_the_results": {"notes": ["The parameters are for atoms at rest. Velocities are for the γ ray of 77.3 keV. The splitting has the sign of eQVzz, for the ground level's tabulated quadrupole moment Q of +547 mb (Stone, IAEA, INDC(NDS)-0833, 2021).", "At Au the isomer shift comes out as +8.90 mm/s.", "By Löwdin's projections in the DFT code, Au's d orbitals hold 9.67 electrons, and dxy + dx²−y² − (dxz + dyz)/2 − dz² is +0.02, with z along the axis of Vzz. These counts move charge from anions to cations, so they compare only between sites with like neighbours, and to about 0.03 electron. A positive imbalance makes Vzz more positive, but uneven p orbitals, which aren't counted, often outweigh it.", "The isomer shift is against a source in Pt, from the density at the nucleus by a straight line that is fitted to the measured shifts of 12 sites. It misses those by nearly a fifth of their range, so the shift isn't given as a value.", "The remaining notes are on the crystal's structure and ground state.", "The crystal lies 39 meV per atom above another structure of this formula, one from our own calculations in space group C2/m."]}, "run_times": {"this_property": ["r²SCAN single point with electric field gradients (4 atoms, 8,788 k-points): 82 s on 4 vCPUs (Intel Xeon).", "r²SCAN single point with electric field gradients on a coarser k-mesh as a check (4 atoms, 4,000 k-points): 57 s on 4 vCPUs (Intel Xeon).", "r²SCAN single point (4 atoms, 2,048 k-points): 31 s on 4 vCPUs (AMD EPYC).", "Together these used 11 vCPU-minutes."]}}